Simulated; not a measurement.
{"formula": "YGeF7", "space_group": "P2_1", "property": "band gap", "method": {"name": "HSE06, without phonons or spin–orbit coupling, but for the values that name the coupling", "program": "dft"}, "notes": ["Coordinates of k are in the reciprocal axes of the conventional cell."], "structure": {"cell": {"a": 5.806, "b": 5.371, "c": 7.852, "beta": 101.95}, "sites": [["Y", "2a", 0.1629, 0, 0.1879], ["Ge", "2a", 0.3075, 0.0146, 0.7216], ["F", "2a", 0.076, 0.6618, 0.0301], ["F", "2a", 0.0644, 0.8047, 0.7106], ["F", "2a", 0.1122, 0.2795, 0.7065], ["F", "2a", 0.262, 0.0053, 0.4893], ["F", "2a", 0.3616, 0.0275, 0.9551], ["F", "2a", 0.4806, 0.2643, 0.2628], ["F", "2a", 0.4574, 0.7319, 0.2781]], "relaxed_in": "r²SCAN", "starting_structure": "a guess, made by putting other elements into another crystal's structure, and relaxing or resizing it with learned potentials"}, "values": {"band_gap_eV": 8.6, "gap_type": "direct", "valence_top_at": "Γ", "conduction_bottom_at": "Γ", "least_direct_gap_eV": 8.6, "band_gap_with_spin_orbit_eV": 8.6}, "ground_state": {"method": "r²SCAN", "program": "dft", "energy_above_hull_meV_per_atom": 11, "band_gap_eV": 7.12, "magnetic_order": "none"}, "notes_on_the_results": {"notes": ["The valence bands are as high at the zone-boundary point k = (0.5, 0, −0.5), to within 0.01 eV.", "Spin–orbit coupling doesn't change the gap in r²SCAN on this structure, and so is taken not to change HSE06's.", "The remaining notes are on the crystal's structure and ground state.", "The crystal lies 11 meV per atom above another structure of this formula, one built by analogy with a form of YPtF₇, in space group P2_1/c."], "on_the_method": {"known_error": "In our tests on 19 halides to which it gave over 6 eV, HSE06 was 2 eV narrower than the measured gap on average."}}, "run_times": {"this_property": ["HSE06 single point with band energies (18 atoms, 24 k-points, bands at 4 k-points): 21 s on 16 vCPUs (AMD EPYC).", "r²SCAN+SOC single point with band energies (18 atoms, 36 k-points, with a search for the band edges over many further k-points): 56 s on 16 vCPUs (AMD EPYC).", "Together these used 21 vCPU-minutes.", "Of these, the runs added for a study of the band edges with spin–orbit coupling (methods run: r²SCAN+SOC) used 15 vCPU-minutes.", "A calculation may also rest on runs that weren't added for it."]}}